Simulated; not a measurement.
{"formula": "BaPd3Au2", "space_group": "P6/mmm", "property": "electric field gradients and quadrupole couplings", "method": {"name": "r²SCAN", "program": "our DFT code", "known_error": "These runs use's own PAW data, which differ from the ground state's."}, "notes": ["The gradients are for atoms at rest. Vzz is the tensor's principal value of largest size. A coupling is the size of eQVzz/h, for the isotope's tabulated quadrupole moment Q (Stone, IAEA, INDC(NDS)-0833, 2021).", "Spin–orbit coupling is left out, which can move the gradients at and beside Au. In our tests it moved some heavy elements' by next to nothing, and Bi's in Bi₂Se₃ by over half."], "caution": "Some of these results are doubtful; see the notes after them.", "structure": {"cell": {"a": 5.671, "c": 4.42}, "sites": [["Ba", "1a", 0, 0, 0], ["Pd", "3g", 0.5, 0, 0.5], ["Au", "2c", "1/3", "2/3", 0]], "relaxed_in": "r²SCAN", "starting_structure": "a calculated one from the Open Quantum Materials Database"}, "values": {"sites": {"Ba": {"Vzz_1e21_V_per_m2": 9.92, "asymmetry": 0.0, "isotope": "137Ba", "quadrupole_coupling_size_MHz": 56.6, "highest_NQR_line_MHz": 28.3}, "Pd": {"Vzz_1e21_V_per_m2": 6.79, "asymmetry": 0.86, "isotope": "105Pd", "quadrupole_coupling_size_MHz": 108, "highest_NQR_line_MHz": 29.3}, "Au": {"Vzz_1e21_V_per_m2": -28.4, "asymmetry": 0.0, "Vzz_axis": "along c", "isotope": "197Au", "quadrupole_coupling_size_MHz": 376, "highest_NQR_line_MHz": 188}}}, "ground_state": {"method": "r²SCAN", "program": "our DFT code", "energy_above_hull_meV_per_atom": 0, "magnetic_order": "none"}, "notes_on_the_results": {"notes": ["By Löwdin's projections in our DFT code, Au's d orbitals hold 9.70 electrons, and dxy + dx²−y² − (dxz + dyz)/2 − dz² is +0.05, with z along the axis of Vzz. These counts move charge from anions to cations, so they compare only between sites with like neighbours, and to about 0.03 electron. A positive imbalance makes Vzz more positive, but uneven p orbitals, which aren't counted, often outweigh it.", "The gradient at Pd is what is left of large parts that cancel. In our repeats of gradients over 0.3 × 10²¹ V/m² that passed our other checks, our DFT code's and VASP's sizes differed by over a quarter at 3 of 36 sites of Pd.", "The gradient at Au is less sure than the known error says. Those of linear gold(I) were 11 to 38% too small, and those of square-planar gold(III) up to 1.9 mm/s off, most of all where the measured one is near zero.", "At Ba and Pd, a coarser mesh of k-points may change the gradient by up to a quarter, or by 0.04 × 10²¹ V/m² where it is small.", "Where the asymmetry is near 1, Vzz's sign and axis say little."]}, "run_times": {"this_property": ["Our DFT code, r²SCAN single point with electric field gradients (6 atoms, 4,275 k-points): 1.7 min on 4 vCPUs (Intel Xeon).", "Our DFT code, r²SCAN single point with electric field gradients on a coarser k-mesh as a check (6 atoms, 1,815 k-points): 16 s on 4 vCPUs (Intel Xeon).", "Our DFT code, r²SCAN single point (6 atoms, 891 k-points): 17 s on 4 vCPUs (AMD EPYC).", "Together these used 8.9 vCPU-minutes."]}}